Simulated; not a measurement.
{"formula": "SrAgNiF6", "space_group": "P2_1/c", "property": "band gap and magnetic moments under pressure", "method": {"name": "r²SCAN+U (U = 2.4 eV on Ni), from cells of slightly less and more volume with the shape and atoms relaxed, at 0 K", "program": "dft", "known_error": "In our tests of r²SCAN on nine mostly stiff crystals without moments, the gap's dE/d ln V was on average 1.0 eV from the measured one and its dE/dP 7 meV per GPa, though a soft crystal's error per GPa can be many times that, and those tests say nothing of a magnet's slopes."}, "notes": ["The remaining notes are on the crystal's structure and ground state.", "r²SCAN+U can choose the wrong magnetic order, or give one to a crystal that really has none.", "With a U, an order of the d orbitals can distort a crystal far more than it really does."], "caution": "Some of these results are doubtful; see the notes after them.", "values": {"gap_slope_with_pressure_meV_per_GPa": null, "gap_slope_with_log_volume_eV": null, "least_direct_gap_slope_with_log_volume_eV": null, "log_moment_slope_with_log_volume": 0.28, "hydrostatic_bulk_modulus_GPa": 67.6}, "structure": {"cell": {"a": 5.711, "b": 9.956, "c": 8.741, "beta": 94.18}, "sites": [["Ag", "4e", 0.2412, 0.2175, 0.4889], ["Sr", "4e", 0.2647, 0.584, 0.3352], ["Ni", "4e", 0.2428, 0.5761, 0.7393], ["F", "4e", 0.0418, 0.0604, 0.6542], ["F", "4e", 0.0786, 0.7429, 0.6422], ["F", "4e", 0.1393, 0.079, 0.0881], ["F", "4e", 0.4083, 0.0761, 0.3416], ["F", "4e", 0.4348, 0.697, 0.8798], ["F", "4e", 0.487, 0.6059, 0.5989]], "relaxed_in": "r²SCAN+U (U = 2.4 eV on Ni)", "starting_structure": "a calculated one from the Alexandria database"}, "ground_state": {"method": "r²SCAN+U", "program": "dft", "energy_above_hull_meV_per_atom": 90, "band_gap_eV": 0.44, "magnetic_order": "ferrimagnetic"}, "notes_on_the_results": {"notes": ["With 2% less and more volume (steps of 0.02 in ln V), and the shape and atoms relaxed, in the same magnetic order, the pressure changes by +1.43 and −1.28 GPa, which is a bulk modulus of 67.6 GPa. Each 1% of volume changes a by 0.20%, b by 0.24% and c by 0.58%, and the angles too.", "The r²SCAN+U gap changes by −30 meV when squeezed and by +18 meV when stretched. Those make no single slope. The squeezed side alone gives a dE/d ln V of 1.52 eV and the stretched side 0.88, and neither counts as a result.", "The least direct gap changes by −4 meV when squeezed and by +18 meV when stretched. Those make no single slope. The squeezed side alone gives a dE/d ln V of 0.20 eV and the stretched side 0.88, and neither counts as a result.", "The integral of the spin density's size, which is 0.30 μB per atom, changes by −0.59% when squeezed and by +0.53% when stretched, so d ln m/d ln V is 0.28. The net moment doesn't change.", "The remaining notes are on the crystal's structure and ground state.", "The crystal's relaxation began in space group P-31c with 18 atoms in the primitive cell, and didn't keep that symmetry.", "The crystal has moments on Ag, which has no U, and in our tests on such compounds the gap in r²SCAN+U was typically a third of HSE06's."]}, "run_times": {"this_property": ["r²SCAN+U relaxation in a fixed cell, 7 runs (72 atoms, 54 k-points, spin-polarised): from 2.5 min (2 steps) to 10 min (6 steps) on 16 vCPUs, summing to 49 min.", "r²SCAN+U single point, 3 runs (36 atoms, 84 k-points, spin-polarised): 48 to 56 s each on 16 vCPUs, summing to 2.6 min.", "r²SCAN+U single point with band energies, 3 runs (36 atoms, 84 k-points, spin-polarised): from 83 s (bands at 73 k-points) to 96 s (bands at 76 k-points) on 16 vCPUs (Intel Xeon), summing to 4.4 min.", "Together these used 15 vCPU-hours."]}}